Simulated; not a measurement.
{"series": "Loss of OMe from Ge(OMe)ₙMe₄₋ₙ as a radical, in the gas", "what_changes": "the number of OMe ligands, n", "about": "These values are gathered from the members' own records, and the series may have further members that aren't given here. A pair of members is compared in the methods that have both. The methods disagree on it if two put it in opposite orders, each by more than any stated margin, and it's otherwise too close to tell if one is within that margin. Signs are counted likewise. A percentage is null where the mean size is within the margin. Agreement between methods doesn't show that they're right.", "quantities": [{"quantity": "the reaction's enthalpy at 298 K, in kJ/mol", "methods_and_checks": ["Single points, in Gaussian bases, on PBE0-D3(BJ) structures, with shared vibrational and spin–orbit terms. CCSD(T) is in a triple-zeta basis, with MP2's correction to quadruple zeta. A member may never have been made. The check that follows covers only the members that are marked as within it. On 36 measured main-group bond enthalpies (nearly all to H, halogens or alkyls, and none of them to Ga or In), ωB97M-V is off by a mean of 10 kJ/mol (3.1%), and passes the marks that were set beforehand."], "members": [{"member": "GeMe3(OMe)", "ωB97M-V": 384.8, "PBE0-D3(BJ)": 368.6, "r²SCAN-D4": 363.9, "ωB97M(2)": 396.7, "CCSD(T)": 399.1}, {"member": "GeMe2(OMe)2", "ωB97M-V": 388.1, "PBE0-D3(BJ)": 370.9, "r²SCAN-D4": 365.1, "ωB97M(2)": 400.8, "CCSD(T)": 405.2}, {"member": "GeMe(OMe)3", "ωB97M-V": 379.9, "PBE0-D3(BJ)": 361.9, "r²SCAN-D4": 354.0, "ωB97M(2)": 392.8, "CCSD(T)": 399.9}, {"member": "Ge(OMe)4", "ωB97M-V": 370.4, "PBE0-D3(BJ)": 352.0, "r²SCAN-D4": 341.7, "ωB97M(2)": 384.3, "CCSD(T)": 394.4}], "agreement": {"margin": 4.0, "all methods": {"on_each_member's_sign": {"agree": 4, "disagree": 0}, "on_each_pair's_order": {"agree": 4, "disagree": 0, "too_close_to_tell": 2}}, "PBE0-D3(BJ) against ωB97M-V": {"on_each_member's_sign": {"agree": 4, "disagree": 0}, "on_each_pair's_order": {"agree": 5, "disagree": 0, "too_close_to_tell": 1}, "mean_difference": -17.5, "mean_absolute_difference_as_percent_of_the_mean_size": 4.6, "mean_absolute_difference_in_changes_between_members_as_percent_of_their_mean_size": 12.8}, "r²SCAN-D4 against ωB97M-V": {"on_each_member's_sign": {"agree": 4, "disagree": 0}, "on_each_pair's_order": {"agree": 5, "disagree": 0, "too_close_to_tell": 1}, "mean_difference": -24.6, "mean_absolute_difference_as_percent_of_the_mean_size": 6.5, "mean_absolute_difference_in_changes_between_members_as_percent_of_their_mean_size": 45.3}, "ωB97M(2) against ωB97M-V": {"on_each_member's_sign": {"agree": 4, "disagree": 0}, "on_each_pair's_order": {"agree": 4, "disagree": 0, "too_close_to_tell": 2}, "mean_difference": 12.9, "mean_absolute_difference_as_percent_of_the_mean_size": 3.4, "mean_absolute_difference_in_changes_between_members_as_percent_of_their_mean_size": 10.7}, "CCSD(T) against ωB97M-V": {"on_each_member's_sign": {"agree": 4, "disagree": 0}, "on_each_pair's_order": {"agree": 4, "disagree": 0, "too_close_to_tell": 2}, "mean_difference": 18.8, "mean_absolute_difference_as_percent_of_the_mean_size": 5.0, "mean_absolute_difference_in_changes_between_members_as_percent_of_their_mean_size": 55.2}}}, {"quantity": "the length of the bond that breaks, in Å", "methods_and_checks": ["Relaxed in PBE0-D3(BJ), in the DFT code. On 33 measured gas-phase bond lengths, PBE0-D3(BJ) is off by a mean of 0.009 Å (0.5%), and passes the marks that were set beforehand."], "members": [{"member": "GeMe3(OMe)", "PBE0-D3(BJ)": 1.792}, {"member": "GeMe2(OMe)2", "PBE0-D3(BJ)": 1.78}, {"member": "GeMe(OMe)3", "PBE0-D3(BJ)": 1.771}, {"member": "Ge(OMe)4", "PBE0-D3(BJ)": 1.749}]}]}